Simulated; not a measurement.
{"material": "Pm-3m TiRe(100) on P6₃/mmc Mg(10-10)", "family": "joints between two conductors", "design": {"substrate": "Mg", "film": "TiRe", "fit": 1}, "method": "One abrupt interface between two stoichiometric slabs in vacuum, at 0 K, with the film strained to the substrate. Indices are on the axes of each space group's standard setting. Each crystal was relaxed beforehand in r²SCAN+rVV10 in VASP. The learned potential PET-MAD ranked its faces and endings, and with D3 chose the arrangement, and but for magnetic metals and some other magnets set the film's thinning and inner displacements and each slab's far face, which DFT holds as they are. r²SCAN+rVV10 in our DFT code (PAW, 480 eV, dipole correction) relaxed up to 6 Å on each side of the interface, and the same atoms of each slab alone, for up to three pairs of endings. The values are those of the pair with the highest work of separation less the cost of its two cuts, which is the potential's less what the bare slabs gain in DFT.", "check_against_measurements": {"summary": "The works were compared with published values for 30 pairs. The 6 pairs of solid elements, whose values rest on estimated surface energies, were 0.27 J/m² off (root mean square), but the 24 of a metal on a carbide, nitride or boride, mostly measured as liquid drops and then raised by 28% (the median by which the solid metals' calculated surface energies exceed their liquids' measured surface tensions), were 1.3 J/m² too high on average, and their differences hardly beat predicting none (1.15 against 1.26 J/m²). The work functions of 41 faces, nearly all of elements, were 0.31 eV off, and 0.11 eV too low on average. Works between other compounds, and the distance, are unchecked. About a fifth of the library was added after this comparison: most of its magnets, ordered alloys and semimetals, every crystal of over 24 atoms, and those with Pr, Nd or a noble gas.", "properties": {"work of separation": {"bar": "missed, with an error in a change of 1.18 J/m², against a bar of 0.45 and 1.44 for predicting no change", "least_change_taken_as_resolved": "1.45 J/m²"}, "contact potential": {"bar": "missed, with an error in a change of 0.41 eV, against a bar of 0.30 and 0.82 for predicting no change", "least_change_taken_as_resolved": "0.45 eV"}}}, "warnings": ["Nothing tests how far the two crystals would react in time, or whether this interface could be grown. Other faces, endings or oxygen contents can give very different values."], "caution": "Some of these results are doubtful; see the notes after them.", "substrate": {"formula": "Mg", "space_group": "P6_3/mmc", "lattice_lengths_A": [3.142, 3.142, 5.236], "face": "(10-10)", "cells_in_the_ending": 1, "outer_planes_before_relaxing": "Mg, Mg at 0.9 Å, Mg at 2.7 Å", "bare_work_function_eV": 3.59}, "film": {"formula": "TiRe", "space_group": "Pm-3m", "lattice_lengths_A": [3.097, 3.097, 3.097], "face": "(100)", "cells_in_the_ending": 1, "outer_planes_before_relaxing": "Re, Ti at 1.5 Å", "on_the_relaxed_bare_face": "each element's outermost atom lies at a depth of 0.0 Å for Re and 1.4 Å for Ti", "note": "The lattice lengths are the unstrained crystal's, and the bare levels the strained film's.", "bare_work_function_eV": 4.42}, "fit": "5 cells of TiRe(100) on 3 of Mg(10-10), with [010] along [1-210], in 49.4 Å² and 70 atoms; the film is strained by +1.5% and +1.5% in the plane and −1.6% along its normal", "values": {"work_of_separation_J_per_m2": 3.56, "shortest_distance_across_A": 2.77, "contact_potential_eV": 0.82}, "standard_errors": {}, "definitions": {"work_of_separation_J_per_m2": "The energy to part the interface into two relaxed slabs, with the film still strained.", "shortest_distance_across_A": "The shortest distance between an atom of the substrate and one of the film.", "contact_potential_eV": "The film's work function less the substrate's, on the bare faces that join."}, "search": ["the learned potential PET-MAD, with D3's dispersion, relaxed 32 placings of 2 pairs of endings, and has a work of separation of 3.81 J/m² for this one", "Mg ends, before relaxing and in one cell of its face, in Mg, Mg at 0.9 Å, Mg at 2.7 Å", "TiRe ends, before relaxing and in one cell of its face, in Re, Ti at 1.5 Å"], "other_endings": [], "bonding": "shortest distance across 2.77 Å (Re–Mg, the film's atom first); contacts within 1.17 times their covalent radii and 0.7 Å of both atoms' shortest: Re–Mg 42.5 per nm² at 2.77–2.98 Å, Ti–Mg 6.1 per nm² at 2.97–3.02 Å", "structure": {"cell_A": [[3.142, 0.0, 0.0], [0.0, 15.709, 0.0], [0.0, 0.0, 38.4]], "symbols": "Mg Mg Mg Mg Mg Mg Mg Mg Mg Mg Mg Mg Mg Mg Mg Mg Mg Mg Mg Mg Mg Mg Mg Mg Mg Mg Mg Mg Mg Mg Ti Re Ti Re Ti Re Ti Re Ti Re Ti Re Ti Re Ti Re Ti Re Ti Re Ti Re Ti Re Ti Re Ti Re Ti Re Ti Re Ti Re Ti Re Ti Re Ti Re", "substrate_atoms": 30, "positions_from_the_learned_potential_A": [[3.14, 3.92, 7.19], [1.57, 1.31, 7.96], [1.57, 3.93, 9.88], [3.14, 1.31, 10.74], [3.14, 3.93, 12.59], [1.57, 1.31, 13.5], [1.59, 3.93, 15.17], [0.01, 1.18, 16.34], [0.02, 3.96, 17.63], [1.59, 2.07, 19.1], [3.14, 9.16, 7.19], [1.57, 6.54, 7.96], [1.57, 9.16, 9.88], [3.14, 6.55, 10.74], [3.14, 9.16, 12.59], [1.57, 6.55, 13.5], [1.57, 9.2, 15.29], [0.01, 6.71, 16.33], [1.59, 8.86, 18.41], [1.59, 5.87, 19.09], [3.14, 14.4, 7.19], [1.57, 11.78, 7.96], [1.57, 14.4, 9.88], [3.14, 11.78, 10.74], [3.14, 14.4, 12.59], [1.57, 11.78, 13.5], [1.58, 14.36, 15.32], [0.01, 11.76, 16.3], [1.59, 14.79, 18.42], [1.59, 11.83, 19.03], [1.61, 5.53, 31.21], [0.03, 3.96, 29.88], [1.61, 5.54, 28.24], [0.03, 3.96, 26.74], [1.6, 5.51, 25.17], [0.03, 3.96, 23.57], [1.6, 5.55, 22.04], [0.02, 3.97, 20.56], [1.61, 2.39, 31.21], [0.03, 0.82, 29.88], [1.61, 2.39, 28.24], [0.03, 0.82, 26.74], [1.6, 2.41, 25.17], [0.03, 0.86, 23.68], [1.6, 2.38, 22.04], [0.03, 0.35, 20.59], [1.61, 14.96, 31.21], [0.03, 13.39, 29.88], [1.61, 14.96, 28.24], [0.03, 13.39, 26.74], [1.6, 14.96, 25.26], [0.03, 13.34, 23.68], [1.6, 14.95, 22.35], [0.02, 13.66, 20.59], [1.61, 11.82, 31.21], [0.03, 10.24, 29.88], [1.61, 11.82, 28.24], [0.03, 10.25, 26.74], [1.6, 11.82, 25.21], [0.03, 10.3, 23.68], [1.6, 11.82, 22.09], [0.03, 9.98, 20.58], [1.61, 8.68, 31.21], [0.03, 7.1, 29.88], [1.61, 8.68, 28.24], [0.03, 7.1, 26.74], [1.6, 8.67, 25.25], [0.03, 7.06, 23.68], [1.6, 8.7, 22.35], [0.03, 7.59, 20.59]], "relaxed_positions_A": [[3.14, 3.92, 7.19], [1.57, 1.31, 7.96], [1.57, 3.93, 9.88], [3.14, 1.31, 10.74], [3.14, 3.93, 12.59], [1.57, 1.31, 13.5], [1.58, 3.93, 15.18], [0.01, 1.17, 16.38], [0.02, 3.96, 17.65], [1.59, 2.1, 19.14], [3.14, 9.16, 7.19], [1.57, 6.54, 7.96], [1.57, 9.16, 9.88], [3.14, 6.55, 10.74], [3.14, 9.16, 12.59], [1.57, 6.55, 13.5], [1.58, 9.21, 15.3], [0.01, 6.71, 16.38], [1.59, 8.85, 18.46], [1.59, 5.82, 19.14], [3.14, 14.4, 7.19], [1.57, 11.78, 7.96], [1.57, 14.4, 9.88], [3.14, 11.78, 10.74], [3.14, 14.4, 12.59], [1.57, 11.78, 13.5], [1.58, 14.36, 15.32], [0.01, 11.77, 16.4], [1.59, 14.79, 18.47], [1.59, 11.82, 19.12], [1.6, 5.54, 31.26], [0.02, 3.96, 29.93], [1.6, 5.54, 28.29], [0.02, 3.96, 26.79], [1.6, 5.52, 25.21], [0.02, 3.96, 23.64], [1.59, 5.54, 22.09], [0.02, 3.96, 20.63], [1.6, 2.39, 31.26], [0.02, 0.82, 29.93], [1.6, 2.4, 28.29], [0.02, 0.82, 26.79], [1.6, 2.41, 25.22], [0.02, 0.84, 23.72], [1.59, 2.38, 22.09], [0.02, 0.36, 20.62], [1.6, 14.96, 31.26], [0.02, 13.39, 29.93], [1.6, 14.96, 28.29], [0.02, 13.39, 26.79], [1.6, 14.96, 25.29], [0.02, 13.36, 23.72], [1.59, 14.95, 22.39], [0.02, 13.68, 20.65], [1.6, 11.82, 31.26], [0.02, 10.25, 29.93], [1.6, 11.82, 28.29], [0.02, 10.25, 26.79], [1.6, 11.82, 25.25], [0.02, 10.28, 23.72], [1.59, 11.82, 22.14], [0.02, 9.96, 20.65], [1.6, 8.68, 31.26], [0.02, 7.11, 29.93], [1.6, 8.68, 28.29], [0.02, 7.11, 26.79], [1.6, 8.67, 25.29], [0.02, 7.09, 23.72], [1.59, 8.69, 22.38], [0.02, 7.57, 20.61]], "largest_force_eV_per_A": 0.026}, "notes_on_the_results": {"warnings": ["The joined cell has rearranged, moving an atom of Mg in Mg by 1.7 Å, and another search could end elsewhere."]}, "run_times": ["structure search with the learned potential PET-MAD and D3 (70 atoms): 140 s on 16 vCPUs (AMD EPYC).", "r²SCAN+rVV10 relaxation of a slab in our DFT code, 3 runs (30 to 70 atoms): 18 to 746 s each on 16 vCPUs (AMD EPYC, Intel Xeon).", "r²SCAN+rVV10 single point of a slab in our DFT code, 3 runs (30 to 70 atoms): 16 to 80 s each on 16 vCPUs (AMD EPYC)."]}